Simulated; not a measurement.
{"formula": "CaSc2SiN4", "space_group": "Cmcm", "property": "band gap", "method": {"name": "HSE06, without phonons or spin–orbit coupling, but for the values that name the coupling", "program": "dft", "known_error": "In our tests on 150 semiconductors to which it gave 1 to 4 eV, HSE06 missed the measured gap by 0.3 eV on average, and was up to about 1 eV too narrow in ionic ones."}, "notes": ["Coordinates of k are in the reciprocal axes of the conventional cell."], "structure": {"cell": {"a": 3.125, "b": 11.001, "c": 11.002}, "sites": [["Ca", "4c", 0, 0.0988, 0.25], ["Sc", "8f", 0, 0.3694, 0.0365], ["Si", "4c", 0, 0.8279, 0.25], ["N", "4a", 0, 0, 0], ["N", "4c", 0, 0.4155, 0.25], ["N", "8f", 0, 0.2588, 0.6219]], "relaxed_in": "r²SCAN", "starting_structure": "a calculated one from the Alexandria database"}, "values": {"band_gap_eV": 2.19, "gap_type": "indirect", "valence_top_at": "Γ", "conduction_bottom_at": "zone-boundary point k = (0, 1, 0)", "least_direct_gap_eV": 2.6, "least_direct_gap_at": "zone-boundary point k = (0, 1, 0)", "band_gap_with_spin_orbit_eV": 2.19}, "ground_state": {"method": "r²SCAN", "program": "dft", "energy_above_hull_meV_per_atom": 96, "band_gap_eV": 1.49, "magnetic_order": "none"}, "notes_on_the_results": {"notes": ["Spin–orbit coupling doesn't change the gap in r²SCAN on this structure, and so is taken not to change HSE06's."]}, "run_times": {"this_property": ["HSE06 single point (16 atoms, 96 k-points): 19 s on 16 vCPUs (AMD EPYC).", "r²SCAN+SOC single point with band energies (16 atoms, 40 k-points, with a search for the band edges over many further k-points): 19 s on 16 vCPUs (AMD EPYC).", "Together these used 10 vCPU-minutes.", "Of these, the runs added for a study of the band edges with spin–orbit coupling (methods run: r²SCAN+SOC) used 5.1 vCPU-minutes.", "A calculation may also rest on runs that weren't added for it."]}}